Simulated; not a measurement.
{"formula": "LaPu2N4", "space_group": "Cmc2_1", "property": "a calculation that gave no result", "of": {"calculation": "the phonons' Boltzmann equation", "settings": {"functional": "r2SCAN", "temperature": 300, "grain": 100}}, "method": {"name": "the phonons' Boltzmann equation, for the crystal as relaxed in r²SCAN", "program": "dft"}, "notes": ["The remaining notes are on the crystal's structure and ground state.", "A partly filled 5f shell has several states in r²SCAN, and a calculation can end in one that is up to 0.1 eV per atom above the lowest, with another gap and another ranking of the magnetic orders. An order of the 5f electrons can distort a crystal far more here than it really does: in our tests it strained a cubic one by 3.5%.", "r²SCAN puts the filled 5f levels of plutonium too high and the empty ones too low, so the real gap may be much wider than r²SCAN's.", "The ground state's two gaps alone don't show whether spin–orbit coupling has inverted the bands.", "r²SCAN can choose the wrong magnetic order, or give one to a crystal that really has none."], "caution": "The crystal's structure or ground state is in some doubt; see the notes after the results.", "structure": {"cell": {"a": 3.499, "b": 11.52, "c": 10.689}, "sites": [["La", "4a", 0, 0.1052, 0], ["Pu", "4a", 0, 0.3663, 0.1772], ["Pu", "4a", 0, 0.3667, 0.8141], ["N", "4a", 0, 0.0117, 0.2498], ["N", "4a", 0, 0.2681, 0.6367], ["N", "4a", 0, 0.2839, 0.3438], ["N", "4a", 0, 0.4498, 0.0082]], "relaxed_in": "r²SCAN", "starting_structure": "a calculated one from the Alexandria database"}, "ground_state": {"method": "r²SCAN", "program": "dft", "energy_above_hull_meV_per_atom": 0, "magnetic_order": "ferromagnetic"}, "notes_on_the_results": {"notes": ["It was stopped before it finished.", "The remaining notes are on the crystal's structure and ground state.", "The crystal's relaxation began in space group Cmcm with 14 atoms in the primitive cell, and didn't keep that symmetry.", "The ground state's moments on plutonium are the spins alone, without the orbital moments that spin–orbit coupling brings. The real moments on plutonium, and their order, may be quite different, or they may vanish."]}, "run_times": {"this_calculation": ["Drawing of randomly displaced supercells: 1 s on 4 vCPUs (AMD EPYC).", "r²SCAN single point, 27 runs (spin-polarised): from 15 min (42 atoms, 36 k-points) to 2.6 h (70 atoms, 48 k-points) on 32 vCPUs, summing to 24 h.", "r²SCAN single point (42 atoms, 36 k-points, spin-polarised): 15 min on 16 vCPUs (Intel Xeon).", "r²SCAN single point, with its SCF unconverged, 95 runs (spin-polarised): from 9.2 min (70 atoms, 14 k-points) to 1.9 h (70 atoms, 48 k-points) on 16 vCPUs, summing to 54 h.", "Together these used 1641 vCPU-hours."]}}